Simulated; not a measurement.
{"formula": "Nb5Si4", "space_group": "P4_12_12", "property": "orbital make-up of the electronic states", "method": {"name": "r²SCAN, with Löwdin's projections of the states", "program": "our DFT code", "known_error": "In our tests on 61 crystals, our DFT code and VASP agreed within 0.05 eV on a centre and 1 point on a share nine times in ten, but another choice of orbitals often changes a share by 10 to 60% of itself, and typically moves a centre by 0.1 eV, or by 0.3 for an early metal's d and 0.7 for a metal's p."}, "notes": ["Our DFT code projects the states on free atoms' orbitals, made orthogonal by Löwdin's method, and our own script averages over energy, so counts and shares are approximate.", "A shell's centre is the mean energy of the middle 80% of its filled states, over all its element's atoms, and its marks are the means around their 10% and 90% points. Its count includes its share of the bonds, so a formally empty shell has one too.", "Energies are from the Fermi level, and states are counted down to −17 eV. A shell may have gaps between its marks, so its centre is a mean and needn't be a level. Weight in a distant band can pull a mark far out, and the centre too.", "Densities of states are of both spins, and are converged to about 5%, except beside narrow peaks and in dips. Those at the Fermi level are averaged over about 0.1 eV, so beside a steep edge they take in its tail.", "The rest of the states lies in shells that aren't named, such as most elements' outer s, or in no orbital, as between the atoms. Most metals' empty p shells aren't projected on, so their neighbours' counts and shares take in part of that weight."], "structure": {"cell": {"a": 6.762, "c": 12.44}, "sites": [["Nb", "4a", 0.1694, 0.1694, 0], ["Nb", "8b", 0.0046, 0.339, 0.2195], ["Nb", "8b", 0.0039, 0.8492, 0.1238], ["Si", "8b", 0.0439, 0.3042, 0.8134], ["Si", "8b", 0.1374, 0.7908, 0.9234]], "relaxed_in": "r²SCAN", "starting_structure": "a calculated one from the Open Quantum Materials Database"}, "values": {"filled_shells": {"Nb 4d": {"electrons_per_atom": 4.4, "centre_eV": -3.0, "lower_mark_eV": -6.6, "upper_mark_eV": -0.7}, "Si 3p": {"electrons_per_atom": 2.8, "centre_eV": -4.15, "lower_mark_eV": -7.0, "upper_mark_eV": -2.3}}, "states_at_the_fermi_level_per_eV_per_atom": 0.58, "mean_states_per_eV_per_atom_in_ranges_from_the_fermi_level": {"−1.5 to 0 eV": 0.34, "−0.3 to 0 eV": 0.5, "0 to 0.3 eV": 0.59, "0 to 1.5 eV": 0.79}, "shares_at_the_fermi_level_percent": {"Nb 4d": 86, "Si 3p": 8, "the rest": 6}, "states_at_the_fermi_level_per_eV_per_atom_of_its_element": {"Nb 4d": 0.9, "Si 3p": 0.11}}, "ground_state": {"method": "r²SCAN", "program": "our DFT code", "energy_above_hull_meV_per_atom": 44, "magnetic_order": "none"}, "notes_on_the_results": {"notes": ["Within 1.5 eV of the Fermi level the density of states, per eV and atom and averaged over about 0.1 eV, is highest (0.96) at +0.75 eV. Within 1.5 eV of the Fermi level it is lowest (0.16) at −0.90 eV."]}, "run_times": {"this_property": ["Our DFT code, r²SCAN single point with density of states (36 atoms, 108 k-points, 600-point k-mesh for the density of states): 4.0 min on 16 vCPUs (AMD EPYC)."]}}